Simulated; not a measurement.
{"formula": "BiCoSe", "space_group": "P2_13", "property": "effective masses", "method": {"name": "r²SCAN without spin–orbit coupling or phonons, as the bare bands' conductivity masses, averaged over each edge's carriers at 300 K", "program": "The DFT code and BoltzTraP2 26.3.1", "known_error": "We have no test on the edges of a gap that may lie between d levels, whose masses depend strongly on the functional."}, "notes": ["The distance to the next band is the least at one k-point, among the states within 0.1 eV of the edge.", "Spin–orbit coupling on its heavy atoms can change the masses markedly.", "Coordinates of k are in the reciprocal axes of the conventional cell.", "The remaining notes are on the crystal's structure and ground state.", "Without spin–orbit coupling, the gap in r²SCAN of a compound of Pb, Bi or Po can be far wider than the real one, as it is in PbTe and Bi₂Te₃.", "With spin–orbit coupling a gap in r²SCAN is usually too narrow, so it needn't be nearer the real one than the gap without.", "r²SCAN puts the magnetic metals Cr, Fe and Co too low in energy beside many of their compounds, so this crystal's energy above the hull may be too high."], "caution": "The crystal's structure or ground state is in some doubt; see the notes after the results.", "values": {"electron_mass_mₑ": 2.1, "electron_density_of_states_mass_mₑ": 4.4, "effective_density_of_conduction_states_at_300_K_per_cm3": 2.3e+20, "conduction_bottom_at": "near k = (0.09, 0, 0)", "distance_to_the_next_conduction_band_eV": 0.0, "hole_mass_mₑ": 0.52, "hole_density_of_states_mass_mₑ": 2.7, "effective_density_of_valence_states_at_300_K_per_cm3": 1.1e+20, "valence_top_at": "near k = (0.3, 0, 0.29)", "distance_to_the_next_valence_band_eV": 0.26}, "structure": {"cell": {"a": 6.133}, "sites": [["Bi", "4a", 0.3658, 0.3658, 0.3658], ["Co", "4a", 0.0172, 0.0172, 0.0172], ["Se", "4a", 0.6257, 0.6257, 0.6257]], "relaxed_in": "r²SCAN", "starting_structure": "a calculated one from the Alexandria database"}, "ground_state": {"method": "r²SCAN", "program": "dft", "energy_above_hull_meV_per_atom": 115, "magnetic_order": "none"}, "notes_on_the_results": {"notes": ["The remaining notes are on the crystal's structure and ground state.", "Learned potentials relaxed some other structures of this formula and put them higher, and DFT didn't calculate them, so one may still be lower."]}, "run_times": {"this_property": ["r²SCAN single point with band energies, 2 runs (12 atoms, 5×5×5 k-mesh): 12 s (bands at 2 k-points) and 14 s (bands at 22 k-points) on 4 vCPUs.", "r²SCAN single point with band energies, 5 runs (12 atoms, 5×5×5 k-mesh): from 15 s (bands at 131 k-points) to 59 s (bands at 320 k-points) on 16 vCPUs, summing to 2.5 min.", "BoltzTraP2, band interpolation and Boltzmann transport (12 atoms, 8 bands, 619 irreducible k-points): 17 s on 4 vCPUs (Intel Xeon).", "Together these used 43 vCPU-minutes."]}}